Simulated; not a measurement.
{"formula": "AlSbO4", "space_group": "Pnc2", "property": "band gap under pressure", "method": {"name": "r²SCAN, from cells of slightly less and more volume with the shape and atoms relaxed, at 0 K", "program": "dft", "known_error": "In our tests of r²SCAN on nine mostly stiff crystals without moments, the gap's dE/d ln V was on average 1.0 eV from the measured one and its dE/dP 7 meV per GPa, though a soft crystal's error per GPa can be many times that."}, "notes": ["The slopes leave out spin–orbit coupling, which can change them.", "The remaining notes are on the crystal's structure and ground state.", "The gap in r²SCAN is typically 20 to 30% too narrow, by our tests."], "structure": {"cell": {"a": 4.881, "b": 4.489, "c": 5.518}, "sites": [["Al", "2a", 0, 0, 0], ["Sb", "2b", 0.5, 0, 0.3214], ["O", "4c", 0.1667, 0.2341, 0.2735], ["O", "4c", 0.3201, 0.7258, 0.5472]], "relaxed_in": "r²SCAN", "starting_structure": "a calculated one from the Alexandria database"}, "values": {"gap_slope_with_pressure_meV_per_GPa": 44.7, "gap_slope_with_log_volume_eV": -9.92, "least_direct_gap_slope_with_log_volume_eV": -10.3, "hydrostatic_bulk_modulus_GPa": 222}, "ground_state": {"method": "r²SCAN", "program": "dft", "energy_above_hull_meV_per_atom": 34, "band_gap_eV": 2.86, "band_gap_with_spin_orbit_eV": 2.87, "magnetic_order": "none"}, "notes_on_the_results": {"notes": ["With 2% less and more volume (steps of 0.02 in ln V), and the shape and atoms relaxed, the pressure changes by +4.63 and −4.24 GPa, which is a bulk modulus of 222 GPa. Each 1% of volume changes a by 0.30%, b by 0.35% and c by 0.35%.", "The r²SCAN gap changes by +201 meV when squeezed and by −196 meV when stretched, so dE/d ln V is −9.92 eV and dE/dP is 44.7 meV per GPa.", "The least direct gap changes by +208 meV when squeezed and by −202 meV when stretched, so its dE/d ln V is −10.25 eV and its dE/dP is 46.2 meV per GPa.", "The remaining notes are on the crystal's structure and ground state.", "The crystal lies 34 meV per atom above another structure of this formula, one from OQMD in space group I4_1md."]}, "run_times": {"this_property": ["r²SCAN relaxation in a fixed cell, 6 runs (12 atoms, 300 k-points): from 9 s (1 step) to 16 s (4 steps) on 16 vCPUs (Intel Xeon), summing to 72 s.", "r²SCAN single point with band energies, 3 runs (12 atoms): from 9 s (96 k-points, bands at 56 k-points) to 10 s (72 k-points, bands at 67 k-points) on 4 vCPUs (AMD EPYC), summing to 28 s.", "Together these used 21 vCPU-minutes."]}}